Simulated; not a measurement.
{"formula": "NaBi(CO3)2", "space_group": "C2/c", "property": "refractive index and optical absorption", "method": {"name": "r²SCAN with spin–orbit coupling, by independent particles, with the shift that would give HSE06's gap without the coupling, and without excitons, local fields or phonons", "program": "dft", "known_error": "In our tests it missed 15 measured gaps of compounds of Tl, Pb or Bi by 0.4 eV on average, mostly too low, and eight refractive indices were 4% too high."}, "notes": ["Each transition is smeared by 0.1 eV, which limits how well an onset is placed.", "Local fields, which are strong in a molecule or a molecular ion, would lower the index most along its bonds, and can halve the birefringence, though they hardly changed a carbonate's.", "The remaining notes are on the crystal's structure and ground state.", "With spin–orbit coupling a gap in r²SCAN is usually too narrow, so it needn't be nearer the real one than the gap without."], "caution": "The crystal's structure or ground state is in some doubt; see the notes after the results.", "structure": {"cell": {"a": 8.91, "b": 9.241, "c": 6.335, "beta": 108.29}, "sites": [["Na", "4e", 0, 0.0962, 0.25], ["Bi", "4e", 0, 0.6544, 0.25], ["C", "8f", 0.236, 0.381, 0.1946], ["O", "8f", 0.1258, 0.1467, 0.6667], ["O", "8f", 0.1387, 0.2763, 0.116], ["O", "8f", 0.1998, 0.4894, 0.6287]], "relaxed_in": "r²SCAN", "starting_structure": "a calculated one from the Alexandria database"}, "values": {"refractive_index_at_long_wavelengths": 1.86, "electronic_permittivity": 3.46, "refractive_index_at_589_nm": 1.91, "refractive_index_at_589_nm_by_polarisation": {"at 25° from c": 1.75, "along b": 1.95, "at 44° from a": 2.01}, "birefringence_at_long_wavelengths": 0.244, "birefringence_at_589_nm": 0.266, "abbe_number": 25, "onset_of_direct_absorption_at_1_per_μm_eV": 4.66, "onset_above_band_gap_eV": 0.01, "onset_of_direct_absorption_at_10_per_μm_eV": 4.69, "direct_absorption_at_589_nm_per_μm": 0, "efficiency_of_an_ideal_solar_cell_0.5_μm_thick_by_direct_absorption_percent": 0.0}, "ground_state": {"method": "r²SCAN", "program": "dft", "energy_above_hull_meV_per_atom": 21, "magnetic_order": "none"}, "notes_on_the_results": {"notes": ["Every transition is moved up by 0.87 eV, which without the coupling would make the least direct gap 5.45 eV, as in HSE06. The coupling narrows r²SCAN's least direct gap by 0.79 eV, to 3.79 eV, which the shift makes 4.66 eV. It narrows r²SCAN's band gap by 0.80 eV, and the same change turns the 5.45 eV in HSE06 into 4.66 eV.", "All polarisations reach 1 per μm together, at 4.66 eV.", "Up to 12 eV, the mean ε₂, smoothed by 0.1 eV, has peaks of 3.8 at 5.0 eV, 4.3 at 6.6 eV and 3.8 at 7.8 eV.", "Without the coupling, by the same functional and shift, absorption would reach 1 per μm at 5.45 eV, which is at its band gap of 5.45 eV; the spread between polarisations would be 0.18 eV; the index at 589 nm would be 1.86; the Abbe number would be 32.2; a film's efficiency would be 0.0%.", "The remaining notes are on the crystal's structure and ground state.", "The crystal's relaxation moved far from the starting structure.", "The crystal lies 21 meV per atom above another structure of this formula, one from our own calculations in space group P2_1.", "Without spin–orbit coupling, a wide gap in r²SCAN of an oxide of Bi is typically within about 10% of the measured edge of absorption."]}, "run_times": {"this_property": ["r²SCAN single point (20 atoms, 40 k-points): 7 s on 4 vCPUs (AMD EPYC).", "HSE06 single point with band energies (20 atoms, 3×3×3 k-mesh, bands at 8 k-points): 18 s on 16 vCPUs (AMD EPYC).", "r²SCAN+SOC single point with band energies (20 atoms, 40 k-points, with a search for the band edges over many further k-points): 19 s on 16 vCPUs (AMD EPYC).", "r²SCAN+SOC single point with independent-particle optics (20 atoms, 50 k-points, 1,350-point k-mesh for the optics, 248 bands): 6.5 min on 16 vCPUs (AMD EPYC).", "r²SCAN single point with independent-particle optics (20 atoms, 50 k-points, 1,350-point k-mesh for the optics, 124 bands): 72 s on 16 vCPUs (AMD EPYC).", "r²SCAN single point with independent-particle optics (20 atoms, 75 k-points, 124 bands, k·p interpolation between the k-points): 83 s on 4 vCPUs (Intel Xeon).", "Together these used 2.3 vCPU-hours."]}}